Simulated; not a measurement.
{"formula": "Cr2Zn9Ga3", "space_group": "P-3m1", "property": "magnetic moments under pressure", "method": {"name": "r²SCAN, from cells of slightly less and more volume with the shape and atoms relaxed, at 0 K", "program": "dft", "known_error": "In our tests of r²SCAN on three strongly magnetic metals, the net moment's fall with pressure was within 12% of the measured one in two of them, but three times too small in YFe₂, and in 29 crystals whose d ln m/d ln V was 1 or more, another meta-GGA found no magnetic order in half, and typically differed by a factor of two in the rest."}, "notes": ["The remaining notes are on the crystal's structure and ground state.", "r²SCAN puts the magnetic metals Cr, Fe and Co too low in energy beside many of their compounds, so one that has been made can seem unstable, most of all where that element is among its competing phases.", "r²SCAN can give a metal moments that are too large, or that the real one lacks, and can choose the wrong order."], "structure": {"cell": {"a": 5.389, "c": 8.556}, "sites": [["Cr", "2d", "1/3", "2/3", 0.2602], ["Zn", "3e", 0.5, 0, 0], ["Zn", "6i", 0.1597, 0.8403, 0.7565], ["Ga", "3f", 0.5, 0, 0.5]], "relaxed_in": "r²SCAN", "starting_structure": "a guess, made by putting other elements into another crystal's structure, and relaxing or resizing it with learned potentials"}, "values": {"log_moment_slope_with_log_volume": 3.06, "hydrostatic_bulk_modulus_GPa": 71.1}, "ground_state": {"method": "r²SCAN", "program": "dft", "energy_above_hull_meV_per_atom": 54, "magnetic_order": "antiferromagnetic"}, "notes_on_the_results": {"notes": ["With 2% less and more volume (steps of 0.02 in ln V), and the shape and atoms relaxed, in the same magnetic order, the pressure changes by +1.47 and −1.37 GPa, which is a bulk modulus of 71.1 GPa. Each 1% of volume changes a by 0.32% and c by 0.35%.", "The integral of the spin density's size, which is 0.49 μB per atom, changes by −6.73% when squeezed and by +5.50% when stretched, so d ln m/d ln V is 3.06."]}, "run_times": {"this_property": ["r²SCAN relaxation in a fixed cell, 5 runs (14 atoms, 450 k-points, spin-polarised): from 40 s (1 step) to 79 s (3 steps) on 16 vCPUs (Intel Xeon), summing to 4.7 min."]}}